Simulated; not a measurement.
{"formula": "BaAuS6", "space_group": "P-1", "property": "Bader charges", "method": {"name": "r²SCAN+rVV10, with Bader's analysis of the density", "program": "our DFT code", "known_error": "In our tests on over 100 crystals, our DFT code's and VASP's mean charges of an element differed by 0.01 e in the median, and by about 0.3 e at most, in perchlorates, where our DFT code's match a calculation with all the electrons."}, "notes": ["Sites are numbered by element in the order of the structure's list, and are given only where an element's atoms differ by 0.05 e or more.", "A Bader charge is not an oxidation state: in a salt it's usually smaller, and in an alloy it also counts how the atoms share the space.", "Our own script averages the atoms' charges, and gives any maximum of the density on a bond between two like atoms of a non-metal or metalloid to those atoms.", "The values leave out spin–orbit coupling.", "The remaining notes are on the crystal's structure and ground state.", "r²SCAN+rVV10 can choose the wrong magnetic order, or give one to a crystal that really has none."], "caution": "The crystal's structure or ground state is in some doubt; see the notes after the results.", "structure": {"cell": {"a": 5.642, "b": 6.022, "c": 6.286, "alpha": 108.86, "beta": 104.1, "gamma": 92.04}, "sites": [["Ba", "1a", 0, 0, 0], ["Au", "1e", 0.5, 0.5, 0], ["S", "2i", 0.1504, 0.561, 0.1517], ["S", "2i", 0.2813, 0.1584, 0.6624], ["S", "2i", 0.4134, 0.8661, 0.7003]], "relaxed_in": "r²SCAN+rVV10", "starting_structure": "a calculated one from the Alexandria database"}, "values": {"mean_charges_e": {"Ba": 1.5, "Au": 0.34, "S": -0.31}, "charges_of_unlike_sites_e": {"S1": -0.34, "S2": -0.22, "S3": -0.36}, "mean_basin_volumes_Å3": {"Ba": 25.6, "Au": 21.1, "S": 24.6}}, "ground_state": {"method": "r²SCAN+rVV10", "program": "our DFT code", "energy_above_hull_meV_per_atom": 97, "magnetic_order": "antiferromagnetic"}, "notes_on_the_results": {"notes": ["The remaining notes are on the crystal's structure and ground state.", "Only some starts reach its moments, and DFT often gives such a metal moments that the real one lacks, so this one's may not be real.", "In r²SCAN+rVV10, a gap as narrow as this crystal's is often half the real one, or less."]}, "run_times": {"this_property": ["Our DFT code, r²SCAN+rVV10 single point with Bader charges (16 atoms, 240 k-points, spin-polarised): 86 s on 16 vCPUs (AMD EPYC)."]}}